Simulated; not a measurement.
{"formula": "BeTe", "space_group": "R-3m", "property": "relaxed structure and formation energy", "method": {"name": "r²SCAN+rVV10", "program": "our DFT code", "known_error": "On layered crystals in our tests, it missed measured formation enthalpies by 0.08 eV per atom and volumes by 1.9% on average. Its competing phases and elements may have used any of our builds. Put on one zero, their energies agreed within 0.13 meV per atom in nine of ten, but about one magnetic run in fifty ended in another state."}, "notes": ["A learned potential took the relaxation's first steps, and DFT finished it. No distortion of lower symmetry was looked for, except any that an order of spins or orbitals brings, so the crystal may be unstable against one.", "The values with spin–orbit coupling rest on a further run, with no atom moved. All the others leave it out. In our tests on six compounds, our DFT code and VASP differed by 0.01 eV per atom on average in the coupling's effect on the formation energy.", "The hull is built from a list of measured and predicted phases of these elements, in the same method. Most of those were relaxed by a learned potential and then loosely by DFT, which in a few left the potential's cell as it was.", "The formation energy is relative to hcp Be and trigonal Te.", "The list of phases keeps few compounds that are far from stable, so others may well be bound, and the lowest mixture would then be lower.", "The gap in r²SCAN+rVV10 is typically 20 to 30% too narrow, by our tests.", "With spin–orbit coupling a gap in r²SCAN+rVV10 is usually too narrow, so it needn't be nearer the real one than the gap without."], "values": {"formation_energy_eV_per_atom": -0.352, "energy_above_hull_meV_per_atom": 109, "cohesive_energy_eV_per_atom": 3.55, "band_gap_eV": 2.19, "gap_is_direct": false, "least_direct_gap_eV": 3.1, "density_g_per_cm3": 4.82, "volume_Å3_per_atom": 23.54, "magnetic_order": "none", "formation_energy_with_spin_orbit_eV_per_atom": -0.341, "band_gap_with_spin_orbit_eV": 1.88, "least_direct_gap_with_spin_orbit_eV": 2.8, "dimensions_of_bonding": 2, "is_polar": false, "nearest_neighbours_Å": {"Be–Te": 2.45}, "neighbours": {"Be": "4 Te (3 at 2.45 and 1 at 2.52 Å) [BeTe₄ tetrahedron]", "Te": "4 Be (3 at 2.45 and 1 at 2.52 Å)"}, "shortest_distances_of_other_pairs_Å": {"Be–Be": 2.8}, "lowest_mixture_of_other_formulas": [{"formula": "Be", "share_of_atoms": 0.5}, {"formula": "Te", "share_of_atoms": 0.5}], "energy_above_that_mixture_meV_per_atom": -352}, "measured": ["Measured on BeTe (F-43m): band gap 2.8 eV.", "Measured on BeTe (F-43m): band gap 2.8 eV (indirect).", "Measured on BeTe (F-43m): cohesive energy 661 kJ/mol (heats of formation).", "Measured on BeTe (F-43m): cohesive energy 3.43 eV per atom (heats of formation).", "Measured on BeTe (zincblende, F-43m): density 5.09 g/cm³ (calculated density).", "Measured on BeTe (F-43m): density 5.09 g/cm³.", "Measured on BeTe (F-43m): smallest direct gap 4.1 eV (298 K).", "Measured on BeTe (zinc blende, F-43m): smallest direct gap 4.1 eV (300 K, optical reflection)."], "structure": {"cell": {"a": 3.953, "c": 20.874}, "sites": [["Be", "6c", 0, 0, 0.1279], ["Te", "6c", 0, 0, 0.2485]], "relaxed_in": "r²SCAN+rVV10", "before_relaxation": {"source": "a calculated one from the Alexandria database", "space_group": "R-3m", "cell": {"a": 3.968, "c": 23.294}, "sites": [["Be", "6c", 0, 0, 0.1322], ["Te", "6c", 0, 0, 0.2404]]}}, "notes_on_the_results": {"notes": ["Through its 4 Te, Be shares edges with 3 Be, and corners with 6 Be (Be–Te–Be 107°).", "The strongest bonds, judged by their lengths, form layers, and the shortest contact between those is Te–Te at 4.21 Å.", "The crystal lies 109 meV per atom above another structure of this formula, one from the Materials Project in space group F-43m. That structure has a formation energy of −0.461 eV per atom and 22.4 Å³ per atom, and is listed with 2 atoms in its primitive cell. On its own mesh of k-points, that structure's gap is 2.3 eV in r²SCAN+rVV10. The Materials Project or the COD lists a sample in that space group.", "No moments survive from a start with parallel spins.", "The band gap is indirect, from Γ to the zone-boundary point k = (0, 0.5, 1). The least direct gap lies at a point near k = (0, 0, 0.29). Here k is in the reciprocal axes of the conventional cell."]}, "run_times": {"relaxation_and_ground_state": ["The learned potential PET-MAD, first guess at the structure, which DFT may not use (4 atoms): 11 s on 4 vCPUs (AMD EPYC).", "Our DFT code, r²SCAN+rVV10 single point, 2 runs (4 atoms): 5 s (108 k-points, spin-polarised) and 5 s (64 k-points) on 4 vCPUs (AMD EPYC).", "Our DFT code, r²SCAN+rVV10 relaxation, 2 runs (4 atoms): 9 s (108 k-points, 7 steps) and 10 s (400 k-points, 5 steps) on 4 vCPUs (AMD EPYC).", "Our DFT code, r²SCAN+rVV10 single point with band energies, 5 runs (4 atoms, 108 k-points): from 4 s (bands at 18 k-points) to 6 s (bands at 38 k-points) on 4 vCPUs (AMD EPYC), summing to 24 s.", "Our DFT code, r²SCAN+rVV10+SOC single point with band energies (4 atoms, 64 k-points, bands at 10 k-points): 6 s on 4 vCPUs (AMD EPYC).", "Our DFT code, r²SCAN+rVV10+SOC single point with band energies (4 atoms, 64 k-points, with a search for the band edges over many further k-points): 5 s on 16 vCPUs (AMD EPYC).", "Together these used 6.0 vCPU-minutes."]}}